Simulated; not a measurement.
{"formula": "CaSc2Zn6", "space_group": "P6/mmm", "property": "optical response and colour of a metal", "method": {"name": "r²SCAN", "program": "dft", "known_error": "In our tests on 21 metals, its reflectance near 633 nm missed the measured one by 4 percentage points in the median, but by 19 to 28 in copper, TiN and AuAl₂, and in an earlier test by 38 in VN."}, "notes": ["The spectrum is that of independent particles, without local fields or spin–orbit coupling. The free electrons' damping isn't calculated, but taken as 0.1 eV. The transitions between bands are smeared by 0.1 eV, and their lifetimes, which would smooth peaks and dips, are left out.", "A reflectance is a flat surface's at normal incidence, and the colour is that of its mirror reflection in daylight. They and ε are means over polarisations. The film is free-standing and has that mean ε, and the sunlight is AM1.5G. The sphere is far smaller than the wavelength, and a value for a range is a mean over photon energy.", "The lowest plasmon is taken as the first energy at which ε₁ rises through zero with an ε₂ under 2, or under 5 if that zero is sharp. The strongest peak of energy loss can lie far higher. Over 8 eV ε₁ often grazes zero, so the plasmon can be many eV wide, and another zero could have counted. Its energy hasn't been tested against measurement."], "structure": {"cell": {"a": 7.588, "c": 3.276}, "sites": [["Ca", "1a", 0, 0, 0], ["Sc", "2c", "1/3", "2/3", 0], ["Zn", "6k", 0.3385, 0, 0.5]], "relaxed_in": "r²SCAN", "starting_structure": "a calculated one from the Alexandria database"}, "values": {"unscreened_plasma_energy_of_free_electrons_eV": 4.52, "least_unscreened_plasma_energy_over_polarisations_eV": 3.17, "polarisation_of_plasmon_and_onset": "along c", "lowest_plasmon_eV": 13.29, "interband_onset_eV": null, "reflectance_percent": {"450 nm": 39, "550 nm": 55, "633 nm": 61, "650 nm": 63}, "permittivity_at_633_nm": {"ε1": -7.2, "ε2": 11}, "interband_ε2": {"0.5 eV": 87, "0.75 eV": 58, "1 eV": 25, "1.25 eV": 20, "1.5 eV": 19, "2 eV": 10, "3 eV": 7.9, "5 eV": 8.2}, "plasmonic_quality_−ε1/ε2_at_633_nm": 0.67, "colour_CIELAB": {"L*": 79, "a*": 1, "b*": 15, "C*": 15}, "sunlight_absorbed_by_an_opaque_piece_percent": 36, "daylight_through_a_10_nm_film_percent": 41, "width_of_hyperbolic_range_eV": 0.0, "absorption_of_a_small_sphere_in_water_um2_per_um3": {"400 to 700 nm": 27, "700 to 1350 nm": 5.4}, "mean_interband_ε2_from_800_to_2500_nm": 39}, "ground_state": {"method": "r²SCAN", "program": "dft", "energy_above_hull_meV_per_atom": 40, "magnetic_order": "none"}, "notes_on_the_results": {"notes": ["The free electrons' plasma energy is 4.52 eV (3.2 across c and 6.4 along c). The plasmon is given for light polarised along c, where the crystal conducts best. That polarisation's ε₁ first rises through zero at 3.83 eV, but with an ε₂ of 7.7 that is too damped to count as a plasmon. The lowest zero that is sharp, or has little loss, is the plasmon at 13.29 eV.", "Up to 8 eV, the mean ε₂ of the transitions between bands has a local peak of 13 at 4.1 eV. For light polarised along c, the ε₂ of the transitions between bands is already over 1 at 0.3 eV, the lowest energy that is looked at, so no onset is given. A clear window, in which it stays under 1 just above the plasmon, is looked for only where the plasmon lies under 5 eV.", "At 633 nm, depending on the polarisation, it reflects 62% across c and 60% along c, a contrast of 2 points.", "Between 0.5 and 5 eV, a small sphere of it in water absorbs with its most prominent peak at 3.40 eV, where its cross-section for each volume is 37 μm² per μm³ and ε is −1.4 + 6.8i for the polarisation that absorbs most. By 5 eV that cross-section has risen further, to 73. The sphere's plasmon needs ε₁ near −3.5 and a small ε₂.", "From 2.60 eV to 3.82 eV, ε₁ is negative for one polarisation and positive for another, and that is the widest of several such stretches. But to count as hyperbolic it has to be larger in size than ε₂ in both, and no such range is 0.05 eV wide. Within that stretch it comes nearest at 3.10 eV, where ε is 3.0 + 8.5i across c and −2.6 + 7.6i along c."]}, "run_times": {"this_property": ["r²SCAN single point with independent-particle optics (9 atoms, 468 k-points, 119 bands, k·p interpolation between the k-points): 73 s on 4 vCPUs (AMD EPYC)."]}}